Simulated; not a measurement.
{"formula": "Ga4NbO8", "space_group": "C2/m", "property": "dielectric response", "method": {"name": "r²SCAN finite displacements for the vibrations and the Born charges, by forces and Berry phases, and PBEsol+U (U = 3.5 eV on Nb) perturbation theory for the electronic permittivity, at 0 K, in its magnetic order and averaged over that order's domains", "program": "dft", "known_error": "In our tests on magnetic insulators, nearly all with a U, PBEsol's electronic permittivity on its own structures was typically 17% above the measured one (17 crystals, whose mean errors ran from 5 to 40%), and in CrN, where it stood in as it does here, both permittivities were about 35% above those of one measured film, but no tested crystal had a moment on a 4d or 5d metal."}, "notes": ["The indices and the reflectance, at normal incidence, hold well below the gap and above the vibrations, and the polarisability is by Clausius and Mossotti's relation. A single permittivity is a mean over directions, and the single index and the reflectance follow from the mean electronic permittivity. The principal indices are listed lowest first, and the birefringence is their spread.", "Tensors have x along a and y in the plane of a and b, and a Born tensor is that of the atom at its site's listed position, with a row for each direction of the field. An element's sites are numbered in the structure's order.", "The listed frequencies are harmonic, at Γ and transverse, with each degenerate set given once. Stability away from Γ wasn't calculated.", "The remaining notes are on the crystal's structure and ground state.", "r²SCAN can choose the wrong magnetic order, or give one to a crystal that really has none."], "caution": "Some of these results are doubtful; see the notes after them.", "structure": {"cell": {"a": 12.413, "b": 3.01, "c": 9.788, "beta": 125.24}, "sites": [["Ga", "4i", 0.2364, 0, 0.6282], ["Ga", "4i", 0.4603, 0, 0.2903], ["Nb", "2a", 0, 0, 0], ["O", "4i", 0.1057, 0, 0.6777], ["O", "4i", 0.1705, 0, 0.2242], ["O", "4i", 0.3551, 0, 0.5445], ["O", "4i", 0.4372, 0, 0.0889]], "relaxed_in": "r²SCAN", "starting_structure": "a calculated one, made by putting other elements into a structure from the Materials Project or the Crystallography Open Database and relaxing it with the learned potential PET-OMat"}, "values": {"static_permittivity": 13.6, "electronic_permittivity": 4.47, "ionic_permittivity": 9.15, "refractive_index": 2.11, "principal_refractive_indices": [1.996, 2.123, 2.218], "birefringence": 0.221, "reflectance_below_the_gap": 0.128, "electronic_polarisability_Å3_per_formula_unit": 19.1, "static_permittivity_tensor": [[10.3, 0, 1.8], [0, 12.7, 0], [1.8, 0, 17.8]], "electronic_permittivity_tensor": [[4.01, 0, -0.11], [0, 4.92, 0], [-0.11, 0, 4.48]], "born_charges_e": [{"site": "Ga1", "mean": 3.52, "tensor": [[3.47, 0, 0.05], [0, 3.42, 0], [-0.06, 0, 3.67]]}, {"site": "Ga2", "mean": 2.92, "tensor": [[2.97, 0, -0.43], [0, 2.88, 0], [0.01, 0, 2.91]]}, {"site": "Nb", "mean": 4.87, "tensor": [[3.17, 0, 1.07], [0, 5.45, 0], [0.64, 0, 5.99]]}, {"site": "O1", "mean": -2.09, "tensor": [[-2.67, 0, 0.45], [0, -2.25, 0], [0.16, 0, -1.36]]}, {"site": "O2", "mean": -2.45, "tensor": [[-1.66, 0, -1.04], [0, -2.04, 0], [-0.91, 0, -3.64]]}, {"site": "O3", "mean": -2.23, "tensor": [[-2.09, 0, -0.15], [0, -1.99, 0], [-0.22, 0, -2.62]]}, {"site": "O4", "mean": -2.1, "tensor": [[-1.6, 0, 0.59], [0, -2.74, 0], [0.7, 0, -1.96]]}], "infrared_active_frequencies_cm-1": [100, 136, 144, 193, 219, 231, 311, 325, 345, 393, 396, 418, 464, 504, 637, 675, 721, 746], "permittivity_that_each_adds": [0.29, 0.17, 0.0, 2.1, 0.08, 0.66, 0.39, 1.38, 0.01, 1.77, 0.46, 0.25, 0.01, 1.07, 0.24, 0.14, 0.06, 0.06], "other_optical_frequencies_cm-1": [104, 147, 156, 158, 228, 262, 289, 324, 351, 423, 448, 451, 465, 601, 643, 671, 738, 804], "highest_polar_longitudinal_frequency_cm-1": 804}, "ground_state": {"method": "r²SCAN", "program": "dft", "energy_above_hull_meV_per_atom": 32, "magnetic_order": "antiferromagnetic"}, "notes_on_the_results": {"notes": ["Perturbation theory here doesn't take r²SCAN with spin, so the electronic permittivity is PBEsol+U's, on the same structure. HSE06 gave no electronic permittivity. The response to a field didn't converge with the k-points of our usual mesh, and no finer one was run. So PBEsol stood in for HSE06, with a U of 3.5 eV on Nb. In our tests PBEsol+U's value was 8 to 34% above HSE06's in seven magnets, and 81% in one with a narrow gap, so it doesn't compare well with another crystal's in HSE06.", "Of the 9.15 that the ions add to the mean permittivity, 2.10 comes from the vibration at 193 cm⁻¹ (kinetic energy 58% O, 31% Ga and 11% Nb), 1.77 from that at 393 cm⁻¹ (80% O and 12% Ga) and 1.38 from that at 325 cm⁻¹ (53% O and 46% Ga). The lowest vibration that adds 0.1 or more is at 100 cm⁻¹ (67% Nb, 19% Ga and 15% O), and adds 0.29. The polar vibrations' mean frequency, weighted by what each adds and taken over inverse squares, is 250 cm⁻¹.", "The lowest optical vibration's kinetic energy is 67% Nb, 19% Ga and 15% O, and the highest one's 94% O.", "With so narrow a gap the electronic permittivity can be far off.", "Whether it has a gap depends on its magnetic state, since it is a metal in at least one other that was tried.", "The structure's symmetry forbids piezoelectricity.", "For comparison, the crystal was relaxed again and calculated wholly in PBEsol, with a U of 3.5 eV on Nb. Its volume there is 1.0% larger. That gives a mean electronic permittivity of 4.42 and a static one of 13.3, with the lowest vibration at 101 cm⁻¹. That relaxation, and any run in PBEsol with phonons or Berry phases, count in this record's times, but not in its values.", "A separate calculation in HSE06, on the structure that is given, and free to go on to a finer k-mesh, gave a mean electronic permittivity of 4.34.", "The remaining notes are on the crystal's structure and ground state.", "In r²SCAN, a gap as narrow as this crystal's is often half the real one, or less."]}, "run_times": {"this_property": ["r²SCAN finite-difference Γ-point phonons with their ground state (26 atoms, 140 k-points, spin-polarised): 84 min on 16 vCPUs (AMD EPYC).", "r²SCAN single point with Berry-phase polarisation, 40 runs (26 atoms, 180 k-points, spin-polarised): 4.0 to 10 min each on 16 vCPUs, summing to 4.0 h.", "HSE06 single point (26 atoms, 36 k-points, spin-polarised): 71 s on 16 vCPUs (AMD EPYC).", "HSE06 DFPT permittivity and Born charges with their ground state (26 atoms, 36 k-points, spin-polarised): 37 min on 32 vCPUs (AMD EPYC).", "PBEsol+U single point, 4 runs (26 atoms, spin-polarised): from 8 s (40 k-points) to 26 s (140 k-points) on 16 vCPUs (AMD EPYC), summing to 70 s.", "PBEsol+U search for the lowest filling of the orbitals (26 atoms, 12 k-points, spin-polarised, light settings): 69 s on 4 vCPUs (AMD EPYC).", "PBEsol+U single point with band energies, 5 runs (26 atoms, 140 k-points, spin-polarised): from 23 s (bands at 29 k-points) to 59 s (bands at 260 k-points) on 16 vCPUs (AMD EPYC), summing to 3.2 min.", "PBEsol+U DFPT permittivity and Born charges with their ground state, 2 runs (26 atoms, spin-polarised): 3.5 min (36 k-points) and 6.3 min (60 k-points, 96-point k-mesh for the field's response in a reduced basis) on 16 vCPUs (AMD EPYC).", "PBEsol+U relaxation, 2 runs (26 atoms, spin-polarised): 19 s (40 k-points, 6 steps) and 19 s (75 k-points, 2 steps) on 16 vCPUs (AMD EPYC).", "PBEsol+U DFPT Γ-point phonons, permittivity and Born charges with their ground state (26 atoms, 60 k-points, 96-point k-mesh for the field's response in a reduced basis, spin-polarised): 67 min on 16 vCPUs (AMD EPYC).", "Together these used 128 vCPU-hours."]}}